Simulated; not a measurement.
{"formula": "K2Na3GaBr6", "space_group": "C2/m", "property": "relaxed structure and formation energy", "method": {"name": "r²SCAN+rVV10", "program": "dft"}, "notes": ["A learned potential took the relaxation's first steps, and DFT finished it. No distortion of lower symmetry was looked for, except any that an order of spins or orbitals brings, so the crystal may be unstable against one.", "The hull is built from a list of measured and predicted phases of these elements, in the same method. Most of those were relaxed by a learned potential and then loosely by DFT, which in a few left the potential's cell as it was.", "A label such as Na1 counts that element's sites, in the structure's order.", "The formation energy is relative to bcc K, bcc Na, α-Ga and solid Br₂.", "Our list of phases has no other structure of this formula, so none was compared.", "The gap of a halide in r²SCAN+rVV10 is typically 25 to 35% too narrow, by our tests."], "values": {"formation_energy_eV_per_atom": -1.623, "energy_above_hull_meV_per_atom": 55, "cohesive_energy_eV_per_atom": 3.05, "band_gap_eV": 3.72, "gap_is_direct": false, "least_direct_gap_eV": 3.75, "density_g_per_cm3": 3.28, "volume_Å3_per_atom": 29.34, "magnetic_order": "none", "dimensions_of_bonding": 3, "is_polar": false, "nearest_neighbours_Å": {"Na–Br": 2.96, "Ga–Br": 3.16, "K–Br": 3.19}, "neighbours": {"K": "6 Br at 3.19 to 3.23 Å [KBr₆ octahedron, angles 85 to 95°]", "Na1": "6 Br (2 at 2.97 and 4 at 3.02 Å) [NaBr₆ octahedron, angles 87 to 93°]", "Na2": "6 Br (3 at 2.96, 2 at 2.98 and 1 at 3.02 Å) [NaBr₆ octahedron, angles 86 to 94°]", "Ga": "6 Br at 3.16 Å [GaBr₆ octahedron, angles 84 to 96°]", "Br1": "3 Na (1 at 2.97 and 2 at 2.98 Å) and 3 K (2 at 3.22 and 1 at 3.23 Å)", "Br2": "3 Na (2 at 2.96 and 1 at 3.02 Å), 1 Ga at 3.16 Å and 2 K at 3.20 Å", "Br3": "3 Na (1 at 2.96 and 2 at 3.02 Å), 2 Ga at 3.16 Å and 1 K at 3.19 Å"}, "lowest_mixture_of_other_formulas": [{"formula": "NaBr", "space_group": "Fm-3m", "share_of_atoms": 0.5, "formation_energy_eV_per_atom": -1.8, "structure_is_from": "the Materials Project"}, {"formula": "KBr", "space_group": "Fm-3m", "share_of_atoms": 0.25, "formation_energy_eV_per_atom": -1.979, "structure_is_from": "the Materials Project"}, {"formula": "KGaBr3", "space_group": "P2_1/c", "share_of_atoms": 0.208, "formation_energy_eV_per_atom": -1.361, "structure_is_from": "OQMD"}, {"formula": "Ga", "share_of_atoms": 0.042}], "energy_above_that_mixture_meV_per_atom": 55}, "structure": {"cell": {"a": 19.117, "b": 4.332, "c": 8.788, "beta": 104.63}, "sites": [["K", "4i", 0.3348, 0, 0.1713], ["Na", "2a", 0, 0, 0], ["Na", "4i", 0.3335, 0, 0.6672], ["Ga", "2c", 0, 0, 0.5], ["Br", "4i", 0.1607, 0, 0.0967], ["Br", "4i", 0.1701, 0, 0.5643], ["Br", "4i", 0.4933, 0, 0.757]], "relaxed_in": "r²SCAN+rVV10", "before_relaxation": {"source": "a calculated one from the Alexandria database", "space_group": "C2/m", "cell": {"a": 19.507, "b": 4.44, "c": 8.962, "beta": 104.12}, "sites": [["K", "4i", 0.3346, 0, 0.1707], ["Na", "2a", 0, 0, 0], ["Na", "4i", 0.3342, 0, 0.6664], ["Ga", "2c", 0, 0, 0.5], ["Br", "4i", 0.1605, 0, 0.097], ["Br", "4i", 0.1694, 0, 0.5649], ["Br", "4i", 0.4939, 0, 0.7553]]}}, "notes_on_the_results": {"notes": ["Through its 6 Br, Na1 shares edges with 6 Na and 2 Ga, and corners with 4 Ga. Through its 6 Br, Na2 shares edges with 6 Na and 2 Ga, and a corner with 1 Ga. Through its 6 Br, Ga shares edges with 6 Na and 2 Ga, and corners with 6 Na. That count leaves out K.", "No moments survive from a start with parallel spins.", "The band gap is indirect, from a point near k = (1, 0.15, −0.5) to the zone-boundary point k = (0, 0, 0.5). The least direct gap lies at the zone-boundary point k = (1, 0, −0.5). Here k is in the reciprocal axes of the conventional cell."], "on_the_method": {"known_error": "On compounds with a large volume per atom in our tests, it missed measured formation enthalpies by 0.06 eV per atom and volumes by 1.7% on average. Its competing phases and elements may have used any of our builds. Put on one zero, their energies agreed within 0.13 meV per atom in nine of ten, but about one magnetic run in fifty ended in another state."}}, "run_times": {"relaxation_and_ground_state": ["The learned potential PET-MAD, first guess at the structure, which DFT may not use (12 atoms): 12 s on 4 vCPUs (AMD EPYC).", "r²SCAN+rVV10 single point (12 atoms, 24 k-points, spin-polarised): 24 s on 4 vCPUs (Intel Xeon).", "r²SCAN+rVV10 relaxation, 2 runs (12 atoms): 5 s (135 k-points, 2 steps) and 8 s (24 k-points, 5 steps) on 16 vCPUs.", "r²SCAN+rVV10 single point with band energies (12 atoms, 36 k-points, bands at 66 k-points): 10 s on 16 vCPUs (Intel Xeon).", "r²SCAN+rVV10 single point with band energies, 2 runs (12 atoms, 36 k-points): 12 s (bands at 15 k-points) and 16 s (bands at 20 k-points) on 4 vCPUs (Intel Xeon).", "Together these used 10 vCPU-minutes."]}}